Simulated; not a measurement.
{"formula": "Y3Ni7Rh2", "space_group": "R-3m", "property": "magnetic ground state among collinear orders", "method": {"name": "r²SCAN", "program": "dft", "known_error": "On metals of V to Ni other than oxides and halides in our tests, it told rightly whether a magnet has a net moment or is an antiferromagnet in 82 of 96, made strong magnets' net moments 14% too large on average, and gave moments to 13 of 22 that have no magnetic order. Its competing phases and elements may have used any of our builds. Put on one zero, their energies agreed within 0.13 meV per atom in nine of ten, but about one magnetic run in fifty ended in another state."}, "notes": ["The moments are spins alone, and a site's is that within a sphere whose radius is about 0.4 of its atom's shortest bond.", "A label such as Y2 counts that element's sites, in the structure's order.", "Moments that are too large can reverse the polarisation's sign, as they do in iron.", "In our tests r²SCAN made most magnetic metals' net moments too large, a few by over half. A weak moment can be several times too large, and even a large one may not be real."], "caution": "Some of these results are doubtful; see the notes after them.", "structure": {"cell": {"a": 4.98, "c": 24.829}, "sites": [["Y", "3a", 0, 0, 0], ["Y", "6c", 0, 0, 0.139], ["Ni", "3b", 0, 0, 0.5], ["Ni", "18h", 0.1667, 0.8333, 0.2487], ["Rh", "6c", 0, 0, 0.3322]], "relaxed_in": "r²SCAN", "starting_structure": "a calculated one from the Alexandria database"}, "values": {"magnetic_order": "ferromagnetic", "kind_of_order_is_decided_in_this_method": false, "net_moment_μB_per_formula_unit": 2.83, "magnetisation_T": 0.19, "site_moments_μB": {"Y2": -0.07, "Ni1": 0.22, "Ni2": 0.39, "Rh": 0.49}, "spin_polarisation_at_fermi_level_percent": -44, "list_of_orders": [{"order": "parallel spins", "energy_meV_per_magnetic_atom": 0}, {"order": "spins opposed in none of the Ni2–Ni2 pairs at 4.20 Å and 1/3 at 4.32 Å (0.3 μB on only 6/7 of the Ni)", "energy_meV_per_magnetic_atom": 4.0}, {"order": "spins opposed in all of the Ni2–Ni2 pairs at 4.20 Å and none at 4.32 Å (0.2 μB on Ni and no moment on Rh)", "energy_meV_per_magnetic_atom": 12.4}, {"order": "no moments", "energy_meV_per_magnetic_atom": 14.3}]}, "ground_state": {"method": "r²SCAN", "program": "dft", "energy_above_hull_meV_per_atom": 71}, "notes_on_the_results": {"notes": ["By their coarse meshes of k-points, the list's energies can be several meV off.", "The polarisation is averaged over about 0.1 eV, and is negative since it favours the minority spin.", "The magnetic order is undecided, since the lowest states are too close to rank with confidence. One of them has opposed spins and no net moment, and the values are for another. DFT often gives a metal weak moments that the real one lacks, so this one's may not be real.", "This is the lowest state found from 15 collinear starts. The list's distances and energies, per magnetic atom, are from rougher runs with fewer k-points, on the structure relaxed from parallel spins. With the two compared states relaxed and with the full k-points, the best other state lies 3.3 meV per magnetic atom higher. The atoms that count as magnetic here are 6/7 of the Ni and all of the Rh.", "The ground state leaves out spin–orbit coupling, which is strong on Rh, and can change or remove the moments, and with them the order and any gap."]}}